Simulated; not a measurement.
{"material": "amorphous Al₇₉Ti₁₄La₇ oxide", "nominal_atomic_percent": {"Al": 30.74, "La": 2.72, "O": 61.09, "Ti": 5.45}, "how_its_cells_were_made": "The learned potential PET-MAD-S 1.6 cooled 6 melts of about 100 atoms (starting temperature 3000 to 3400 K) at 65 to 74 K/ps, with its pressure corrected to DFT's, to 45% of their starting temperature, and then to 300 K in a few ps. VASP, in r²SCAN+rVV10 without spin, then relaxed each glass's atoms and volume at 0 K. Springs kept the hot anions from pairing. So fast a quench leaves more disorder than a real glass has, and the composition may really crystallise or unmix.", "cell": "Number 4 of 6. One cell's values scatter about the glass's.", "atoms_in_the_cell": {"Al": 31, "La": 3, "O": 63, "Ti": 6}, "structure": {"method": "A learned potential's quench, last relaxed in r²SCAN+rVV10 by our DFT code.", "cubic_cell_side_angstrom": 10.597, "positions_angstrom": {"Al": [[4.57, 1.41, 3.58], [0.11, 3.29, 7.19], [8.24, 1.9, 10.13], [6.12, 8.71, 3.18], [6.88, 0.52, 2.29], [6.82, 6.51, 8.19], [1.21, 6.11, 8.53], [8.44, 8.05, 1.62], [3.28, 7.89, 2.16], [3.5, 4.29, 5.21], [8.84, 4.3, 5.35], [2.09, 9.88, 10.55], [7.57, 8.64, 6.0], [4.85, 7.2, 5.44], [2.98, 9.68, 5.12], [9.24, 10.12, 4.05], [9.48, 6.32, 7.3], [0.49, 6.12, 1.29], [0.45, 2.99, 10.39], [7.23, 2.35, 4.65], [0.97, 9.05, 2.51], [4.29, 5.41, 7.91], [4.26, 0.2, 0.95], [5.55, 0.51, 6.34], [8.19, 1.21, 6.87], [0.6, 0.4, 6.37], [3.08, 5.4, 0.43], [9.39, 7.14, 4.05], [9.71, 0.32, 1.12], [0.91, 4.65, 3.6], [5.88, 0.77, 9.19]], "La": [[6.0, 5.45, 2.93], [3.19, 2.37, 8.66], [9.5, 9.12, 8.9]], "O": [[8.64, 1.24, 4.97], [8.97, 3.16, 6.77], [7.75, 3.52, 10.04], [3.77, 4.02, 6.94], [7.38, 4.06, 4.46], [4.63, 5.58, 4.79], [9.09, 8.66, 5.16], [5.63, 10.24, 10.49], [0.83, 2.12, 6.02], [4.33, 0.32, 5.01], [9.97, 1.57, 10.46], [1.33, 2.75, 3.07], [10.14, 4.35, 0.5], [7.81, 1.11, 1.0], [7.61, 9.86, 3.26], [10.05, 3.67, 4.26], [1.56, 7.58, 1.73], [0.83, 10.22, 1.16], [6.54, 7.62, 9.53], [3.11, 0.64, 10.2], [3.43, 9.23, 0.99], [2.08, 10.12, 6.63], [3.68, 1.47, 2.04], [0.33, 0.03, 4.67], [3.81, 4.67, 9.55], [9.19, 6.0, 5.56], [0.22, 5.02, 7.51], [2.39, 9.18, 3.54], [3.92, 3.03, 3.99], [2.09, 2.98, 0.42], [9.4, 6.79, 0.68], [4.77, 0.65, 7.86], [5.29, 10.34, 2.51], [7.9, 7.02, 3.08], [1.91, 4.85, 4.95], [6.56, 8.23, 1.45], [5.39, 2.32, 9.95], [9.9, 8.67, 2.9], [4.12, 8.64, 8.96], [7.6, 1.04, 8.72], [2.01, 5.03, 2.02], [1.45, 9.17, 9.11], [8.03, 7.59, 7.33], [2.78, 6.58, 7.92], [9.74, 0.3, 7.34], [3.62, 8.32, 6.01], [6.27, 8.18, 4.96], [5.4, 6.64, 7.08], [4.41, 4.21, 1.32], [0.08, 7.39, 8.0], [9.72, 0.9, 2.77], [0.83, 2.79, 8.69], [6.87, 5.31, 0.72], [8.48, 5.73, 8.72], [7.07, 10.2, 6.59], [8.95, 9.42, 0.52], [4.63, 7.67, 3.29], [1.47, 5.91, 10.26], [6.29, 1.86, 3.29], [6.51, 1.97, 6.18], [4.11, 6.85, 0.8], [10.49, 6.02, 3.09], [5.98, 4.97, 8.67]], "Ti": [[5.74, 4.11, 10.26], [0.06, 1.91, 4.08], [8.56, 5.19, 10.48], [2.82, 8.51, 7.87], [5.32, 8.26, 10.57], [2.92, 3.17, 2.04]]}}, "density": {"method": "The volume that VASP's r²SCAN+rVV10 gave after the learned potential's quench.", "known_error": "It was 4% from the measured density (root mean square) in 45 oxide glasses and dense films.", "g_per_cm3": 3.56}, "thermal_conductivity": {"method": "Calculated by the harmonic theory of Allen and Feldman, in r²SCAN+rVV10 without spin, by our plane-wave PAW DFT code. That relaxed the cell's atoms again at its volume, to 0.003 eV/Å, and found its force constants by perturbation theory, at 500 eV and Γ. They were interpolated to 4×4×4 wavevectors, with the long-ranged forces of the Born charges. A mode's diffusivity sums its couplings to the others by the heat flux, and we gave that sum's delta function a Gaussian's standard deviation of 1.4 meV, which is four spacings of the lower half of the modes. The modes have Bose–Einstein statistics, and the structure is frozen at every temperature. Anharmonicity, the long free paths of sound waves, any electrons' heat and a film's interfaces are left out.", "known_error": "It usually reads low, and it failed its check on films. For about 55 bulk oxide glasses at room temperature, it gave a median 0.8 of the measured value, and 0.65 to 1.1 for eight in ten. About a quarter of those were measured as diffusivities, which we multiplied by our own heat capacities. For 19 oxide and nitride films the median was 0.8 too, but that range was 0.5 to 1.6, and it predicted the changes between one laboratory's films no better than assuming none. In–Zn and In–Ga–Zn oxides read 0.45 to 0.75, and no oxide of Hf or Zr could be checked. Other temperatures are nearly unchecked, and the cold values can be much lower still, as Si₃N₄'s was at 100 K.", "at_300_k_w_per_m_k": 1.3, "along_x_y_and_z_at_300_k_w_per_m_k": [1.39, 1.22, 1.27], "by_temperature_w_per_m_k": {"100 K": 0.508, "150 K": 0.799, "200 K": 1.02, "250 K": 1.18, "300 K": 1.3, "400 K": 1.45, "500 K": 1.53, "600 K": 1.58}}, "dielectric_response": {"method": "Perturbation theory in r²SCAN+rVV10 by our DFT code, on a shifted 2×2×2 mesh, with the ions' part from the harmonic modes at Γ. One soft mode can dominate that part in a cell.", "known_error": "These weren't themselves checked against measurements. In 356 oxide cells both constants were a median 2% above those of a method in VASP, whose static constant erred by about 25% against measured oxides. That one was 1.6 to 1.8 times too high for five of nine films with much La or Zr, and only 0.4 to 0.6 of the four highest measured constants, those of Nb₂O₅, SrTa₂O₆, LaLuO₃ and a bismuth borate.", "electronic_dielectric_constant": 3.29, "static_dielectric_constant": 12.3, "mean_born_charges_e": {"Al": 2.84, "La": 4.06, "O": -2.01, "Ti": 4.42}}, "run_times": ["r²SCAN+rVV10 relaxation, perturbation theory with a field and Allen–Feldman sums in our DFT code (103 atoms): 436 s on 16 vCPUs (AMD EPYC)."]}